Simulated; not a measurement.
{"formula": "Gd5O4(SeO3)2Cl3", "space_group": "C2/m", "property": "band gap", "method": {"name": "HSE06, without phonons or spin–orbit coupling", "program": "dft", "known_error": "In our tests on crystals other than halides to which it gave 4 to 6 eV, HSE06 missed 14 measured band gaps by 0.4 eV on average, nearly always too narrow, and 28 edges of absorption by as much, either way."}, "notes": ["Whether the gap is direct is judged in the zone of the magnetic cell, which is twice as large as the crystal's primitive cell and folds its bands.", "HSE06 with spin–orbit coupling isn't set up here for magnets.", "The remaining notes are on the crystal's structure and ground state.", "r²SCAN can choose the wrong magnetic order, or give one to a crystal that really has none."], "caution": "The crystal's structure or ground state is in some doubt; see the notes after the results.", "structure": {"cell": {"a": 12.347, "b": 5.493, "c": 9.874, "beta": 89.63}, "sites": [["Gd", "2a", 0, 0, 0], ["Gd", "4i", 0.288, 0, 0.1053], ["Gd", "4i", 0.3995, 0, 0.763], ["Se", "4i", 0.0911, 0, 0.6848], ["Cl", "2d", 0, 0.5, 0.5], ["Cl", "4i", 0.1646, 0, 0.3514], ["O", "4i", 0.2228, 0, 0.7188], ["O", "8j", 0.0548, 0.2364, 0.7938], ["O", "8j", 0.1445, 0.2545, 0.0593]], "relaxed_in": "r²SCAN", "starting_structure": "a calculated one from the Open Quantum Materials Database"}, "values": {"band_gap_eV": 5.35, "gap_type": "indirect", "least_direct_gap_eV": 5.41, "band_gap_with_spin_orbit_eV": null}, "ground_state": {"method": "r²SCAN", "program": "dft", "energy_above_hull_meV_per_atom": 0, "band_gap_eV": 4.04, "magnetic_order": "antiferromagnetic", "kind_of_order_is_decided_in_this_method": false}, "notes_on_the_results": {"notes": ["The remaining notes are on the crystal's structure and ground state.", "The magnetic order is undecided, since the lowest states are too close to rank with confidence."]}, "run_times": {"this_property": ["HSE06 single point with band energies (40 atoms, 12 k-points, bands at 4 k-points, spin-polarised): 90 s on 32 vCPUs (Intel Xeon)."]}}